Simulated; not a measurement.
{"formula": "CsBrF2", "space_group": "R-3m", "property": "electric field gradients and quadrupole couplings", "method": {"name": "r²SCAN", "program": "dft", "known_error": "In our tests on 74 crystals, 83 quadrupole couplings of various elements lay typically 10% from the measured ones, and within 25% four times in five, though small ones can be far off."}, "notes": ["The gradients are for atoms at rest. Vzz is the tensor's principal value of largest size. A coupling is the size of eQVzz/h, for the isotope's tabulated quadrupole moment Q (Stone, IAEA, INDC(NDS)-0833, 2021).", "The remaining notes are on the crystal's structure and ground state.", "The gap of a halide in r²SCAN is typically 25 to 35% too narrow, by our tests."], "caution": "The crystal's structure or ground state is in some doubt; see the notes after the results.", "values": {"sites": {"Cs": {"Vzz_1e21_V_per_m2": 12.2, "asymmetry": 0.0, "isotope": "133Cs", "quadrupole_coupling_size_MHz": 1.01, "highest_NQR_line_MHz": 0.217}, "Br": {"Vzz_1e21_V_per_m2": 145, "asymmetry": 0.0, "Vzz_axis": "along c (towards a neighbouring F)", "isotope": "79Br", "quadrupole_coupling_size_MHz": 1083, "highest_NQR_line_MHz": 542}, "F": {"Vzz_1e21_V_per_m2": 20.1, "asymmetry": 0.0}}}, "structure": {"cell": {"a": 4.982, "c": 17.301}, "sites": [["Cs", "3a", 0, 0, 0], ["Br", "3b", 0, 0, 0.5], ["F", "6c", 0, 0, 0.3859]], "relaxed_in": "r²SCAN", "starting_structure": "a calculated one from the Open Quantum Materials Database"}, "ground_state": {"method": "r²SCAN", "program": "dft", "energy_above_hull_meV_per_atom": 10, "magnetic_order": "none"}, "notes_on_the_results": {"notes": ["By Löwdin's projections, Br's p orbital along the axis of Vzz holds 0.72 electrons, and the two across it 1.95 each on average. These counts move charge from anions to cations, so they compare only between sites with like neighbours, and to about 0.03 electron. In our tests such counts followed large changes of a gradient, but not always those of about 10%.", "The remaining notes are on the crystal's structure and ground state.", "The crystal lies 10 meV per atom above another structure of this formula, one from our own calculations in space group R-3m too but with its atoms arranged differently."]}, "run_times": {"this_property": ["r²SCAN single point with electric field gradients (4 atoms, 320 k-points): 7 s on 4 vCPUs (Intel Xeon).", "r²SCAN single point (4 atoms, 320 k-points): 7 s on 4 vCPUs (Intel Xeon).", "Together these used 56 vCPU-seconds."]}}